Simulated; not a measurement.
{"formula": "BaZr2As2O", "space_group": "P4/mmm", "property": "electric field gradients and quadrupole couplings", "method": {"name": "r²SCAN", "program": "dft", "known_error": "In our tests on 74 crystals, 83 quadrupole couplings of various elements lay typically 10% from the measured ones, and within 25% four times in five, though small ones can be far off."}, "notes": ["The gradients are for atoms at rest. Vzz is the tensor's principal value of largest size. A coupling is the size of eQVzz/h, for the isotope's tabulated quadrupole moment Q (Stone, IAEA, INDC(NDS)-0833, 2021)."], "caution": "Some of these results are doubtful; see the notes after them.", "structure": {"cell": {"a": 4.304, "c": 7.486}, "sites": [["Ba", "1a", 0, 0, 0], ["Zr", "2e", 0, 0.5, 0.5], ["As", "2h", 0.5, 0.5, 0.25], ["O", "1b", 0, 0, 0.5]], "relaxed_in": "r²SCAN", "starting_structure": "a calculated one from the Alexandria database"}, "values": {"sites": {"Ba": {"Vzz_1e21_V_per_m2": -0.02}, "Zr": {"Vzz_1e21_V_per_m2": 14.2, "asymmetry": 0.27, "isotope": "91Zr", "quadrupole_coupling_size_MHz": 60.6, "highest_NQR_line_MHz": 17.9}, "As": {"Vzz_1e21_V_per_m2": -2.39, "asymmetry": 0.0, "Vzz_axis": "along c", "isotope": "75As", "quadrupole_coupling_size_MHz": 18.0, "highest_NQR_line_MHz": 8.99}, "O": {"Vzz_1e21_V_per_m2": 1.86, "asymmetry": 0.0, "isotope": "17O", "quadrupole_coupling_size_MHz": 1.15, "highest_NQR_line_MHz": 0.346}}}, "ground_state": {"method": "r²SCAN", "program": "dft", "energy_above_hull_meV_per_atom": 100, "magnetic_order": "none"}, "notes_on_the_results": {"notes": ["By Löwdin's projections, As's p orbital along the axis of Vzz holds 1.32 electrons, and the two across it 1.34 each on average. These counts move charge from anions to cations, so they compare only between sites with like neighbours, and to about 0.03 electron. In our tests an imbalance of under 0.2 electron followed the gradient poorly.", "At Ba, Zr and O, a coarser mesh of k-points may change the gradient by up to a quarter, or by 0.04 × 10²¹ V/m² where it is small.", "At Ba the asymmetry comes out as 0.00, and 137Ba's coupling and highest NQR line as 0.142 and 0.071 MHz. Only Vzz is given as a value, and it shows only that the gradient is near zero, since in a metal so small a one may be mostly the k-mesh's noise."]}, "run_times": {"this_property": ["r²SCAN single point with electric field gradients (6 atoms, 2,800 k-points): 9 s on 16 vCPUs (AMD EPYC).", "r²SCAN single point with electric field gradients (6 atoms, 1,440 k-points): 36 s on 4 vCPUs (Intel Xeon).", "r²SCAN single point (6 atoms, 640 k-points): 9 s on 4 vCPUs (AMD EPYC).", "Together these used 5.4 vCPU-minutes."]}}